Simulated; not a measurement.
{"material": "amorphous SiO₂/largely crystalline HfO₂ with an oxide layer of Yb", "family": "dipole layers between amorphous silica and largely crystalline hafnia", "design": {"dopant": "Yb", "codopant": null, "share": 50}, "added_cations_1e14_per_cm2": {"Yb": 7.26}, "method": "Learned potentials made this structure. NEP89 quenched the two films, and PET-MAD relaxed them, and then, with every mass set to 25 u, melted the middle of the stack at 5000 K, held it at 3200 K for 4.5 ps, cooled it to 1400 K in 9 ps and then to 100 K, and relaxed it. r²SCAN in VASP at 420 eV (PAW, Γ point, dipole correction) then relaxed it for up to 12 steps, towards 0.12 eV/Å. Atoms tagged 0 stayed where the potentials put them, and those tagged 2 moved as one body. A threshold shift is the vacuum step of a blank, which is the same stack with a layer of HfO₂, less this stack's. The learned potential is poor for open 4f shells, so it melted Lu in place of Yb, and only the DFT relaxation tells the two apart. There Yb is trivalent, with its 4f electrons held in the core, so their levels are left out of the gap. Our DFT code has no PAW file of Eu, Gd or Yb with 4f in the core, so VASP calculated these cells. The undoped ones are our DFT code's.", "check_against_measurements": "This method missed its check: for six elements, differences between mean shifts were 0.32 V off, where 0.25 was allowed and predicting no change gives 0.44. That supports a large change's direction, and not its size. The other quantities are unchecked. No measured shift was compared for Yb.", "limits": "There is no silicon channel, gate metal or fixed charge, and the layer was put at the interface by hand. The potentials have no explicit long-range electrostatics. PET-MAD's energies favour large dipoles more than r²SCAN's do, so it probably exaggerates differences between layers. The slab's free faces can set its gap. The melt's height is fixed by an assumed volume for each oxide, which the added thickness mostly repeats.", "note": "This is one small glass. Its step scatters from glass to glass by 0.6 to 1.2 V, depending on the layer, so only the mean of many is a prediction. A state's shares are of its weight inside VASP's PAW spheres, and another division would give other shares.", "zero_of_the_shifts": "The blank only adds HfO₂ to HfO₂, which should shift nothing, yet its vacuum step lies 0.26 ± 0.05 V from that of the stack with no layer, for an unknown cause. So the zero of these shifts is unsure by about that much, and those from the blank were mostly more negative than the measured ones.", "threshold_shift_of_all_cells_V": {"mean": -0.272, "standard_error": 0.088, "cells": 127, "mean_from_the_stack_with_no_layer": -0.004}, "r2SCAN": {"vacuum_step_hafnia_less_silica_eV": -0.054, "slab_gap_eV": 3.966, "highest_filled_state_shares": {"O": 0.87, "Si": 0.0, "Hf": 0.09, "Yb": 0.03}, "lowest_empty_state_shares": {"O": 0.45, "Si": 0.34, "Hf": 0.04, "Yb": 0.17}, "threshold_shift_V": -1.363, "largest_force_left_eV_per_angstrom": 0.222, "dopants": {"Yb": {"effective_coordination_number": 5.67, "oxygen_bond_angstrom": 2.208, "share_of_its_oxygens_on_Si": 0.47, "share_of_its_oxygens_on_Hf": 0.62}}, "Si_O_Si_bridges": 41, "oxygens_on_one_Si": 14, "O_O_bonds": 0}, "structure_from_the_learned_potentials": {"cell_angstrom": [10.5, 10.5, 29.0], "elements": "O O O O O O Si O O O O O Si Si O O Si O O Si O O Si Si O O O Si O Si Si O O O O O Si O O O Si O O Si Si Si O Si Si Si Si Si O O Si Si O O O O O Si O O Si O O O O O O O Hf O Hf Hf O Hf Hf Hf O Hf O O O O O O O Hf Hf O Hf Hf O O O O Hf O O O Hf O O O O Hf O O O O O Hf O O O Hf Hf Hf O Hf O O O Hf Hf O O O O O O O O O O Hf Hf O O O Hf O O Yb Yb O O O Yb O Yb Yb O O Yb O O O Yb O Yb O", "tags": "11011101000011110100001111110101011001101010001011111001111110011000000121112121222212212121211121221121211211122111211112222122112212222121112211111111111111111111", "positions_angstrom": [[6.451, 5.962, 15.064], [1.325, 4.416, 13.354], [5.738, 10.232, 6.238], [2.16, 7.11, 11.707], [3.082, 3.584, 11.595], [1.612, 0.833, 13.494], [6.43, 6.566, 7.467], [10.096, 7.347, 11.536], [1.25, 0.537, 7.352], [0.655, 1.933, 5.231], [3.642, 8.702, 6.677], [6.142, 5.999, 8.988], [2.673, 4.839, 14.264], [5.28, 7.08, 9.933], [10.051, 1.371, 9.064], [0.419, 6.736, 18.17], [0.728, 7.141, 7.868], [2.684, 0.42, 10.927], [9.621, 7.134, 5.321], [8.644, 1.46, 8.206], [10.139, 5.967, 7.625], [3.02, 0.403, 5.559], [3.56, 7.183, 12.475], [6.917, 9.409, 11.286], [5.746, 9.969, 12.216], [6.757, 2.521, 11.716], [0.901, 10.287, 15.867], [1.515, 3.784, 11.787], [0.461, 9.756, 5.126], [1.323, 0.745, 11.898], [0.999, 1.764, 8.388], [4.727, 6.677, 11.417], [2.16, 6.698, 7.215], [0.99, 7.252, 9.431], [2.37, 2.088, 9.166], [4.944, 6.432, 6.752], [1.363, 0.512, 5.735], [7.538, 2.336, 9.101], [7.361, 0.244, 10.502], [7.773, 0.113, 7.98], [3.546, 1.042, 9.574], [8.379, 9.39, 5.809], [8.712, 9.277, 20.364], [7.14, 9.61, 6.866], [4.124, 10.233, 6.616], [3.674, 7.267, 7.388], [4.968, 1.616, 10.193], [10.28, 2.947, 6.216], [0.878, 6.605, 10.891], [4.796, 9.83, 13.534], [9.86, 8.744, 12.358], [6.668, 1.7, 10.324], [0.772, 2.3, 11.598], [0.056, 8.493, 7.272], [9.87, 8.713, 5.82], [1.076, 1.157, 15.006], [6.305, 8.308, 10.264], [6.066, 3.494, 14.075], [1.916, 5.217, 15.674], [0.815, 4.967, 10.889], [10.066, 8.376, 13.893], [9.252, 5.818, 6.269], [8.962, 2.128, 6.754], [3.476, 6.111, 13.689], [6.404, 4.419, 15.396], [9.746, 4.379, 5.625], [3.961, 7.389, 8.983], [6.796, 8.162, 7.53], [7.65, 5.815, 6.674], [4.055, 0.388, 8.11], [0.745, 3.134, 7.532], [0.191, 10.05, 11.749], [5.29, 6.579, 22.344], [8.928, 0.099, 16.68], [7.336, 3.18, 19.693], [3.624, 7.862, 19.704], [5.289, 2.695, 23.817], [7.134, 8.19, 19.65], [3.539, 3.991, 23.447], [8.822, 2.118, 16.566], [1.79, 2.696, 23.82], [7.04, 9.242, 23.445], [0.04, 0.212, 22.059], [7.039, 2.742, 21.863], [10.312, 4.367, 17.301], [5.292, 7.947, 23.815], [5.289, 10.388, 23.869], [1.812, 1.627, 20.182], [3.537, 2.74, 21.862], [8.836, 5.978, 18.002], [3.539, 9.242, 23.445], [8.854, 1.728, 20.289], [7.037, 3.991, 23.447], [0.108, 2.934, 19.729], [2.136, 1.907, 15.976], [5.244, 3.98, 19.587], [3.539, 0.214, 22.055], [5.274, 4.112, 16.563], [8.787, 6.578, 22.345], [0.043, 7.992, 21.858], [8.85, 4.822, 13.489], [8.728, 6.702, 20.12], [0.04, 9.239, 23.446], [1.795, 7.178, 20.256], [3.54, 5.464, 22.058], [7.512, 1.964, 18.103], [5.226, 1.487, 20.192], [1.789, 6.578, 22.343], [6.79, 6.965, 18.005], [10.374, 1.8, 18.073], [5.631, 9.23, 14.726], [8.79, 7.946, 23.816], [8.789, 10.388, 23.874], [5.469, 5.521, 18.277], [7.945, 8.551, 15.425], [8.963, 8.114, 18.101], [0.04, 2.739, 21.865], [1.682, 5.371, 17.73], [10.377, 8.065, 19.755], [3.568, 2.838, 19.809], [3.279, 9.527, 18.534], [5.29, 1.328, 22.344], [3.54, 7.991, 21.86], [1.789, 5.137, 23.87], [5.289, 5.138, 23.872], [6.934, 10.124, 16.009], [1.789, 1.328, 22.347], [8.791, 2.697, 23.82], [5.285, 9.116, 20.011], [5.281, 6.633, 20.123], [8.786, 5.137, 23.873], [7.038, 5.464, 22.057], [9.116, 4.206, 19.757], [7.043, 7.992, 21.859], [1.789, 7.946, 23.814], [7.042, 0.216, 22.057], [1.79, 10.387, 23.872], [5.023, 0.135, 18.677], [0.038, 3.992, 23.449], [3.512, 6.331, 18.125], [3.624, 1.806, 18.123], [6.878, 9.806, 18.215], [8.791, 1.329, 22.348], [0.037, 5.464, 22.059], [0.428, 9.705, 18.815], [8.901, 0.151, 18.837], [1.752, 0.54, 17.872], [4.337, 0.884, 13.818], [7.553, 1.324, 15.034], [1.922, 4.054, 19.233], [9.893, 8.675, 16.151], [7.952, 3.804, 15.713], [4.655, 2.649, 12.622], [10.237, 4.634, 15.091], [3.578, 3.545, 14.319], [7.309, 4.608, 18.225], [8.004, 2.865, 13.491], [9.332, 6.397, 15.914], [8.193, 8.86, 12.152], [10.251, 2.225, 14.928], [8.092, 6.882, 14.191], [3.704, 8.691, 13.041], [4.225, 2.184, 15.928], [5.199, 0.485, 16.675]]}, "structure_after_r2SCAN": {"cell_angstrom": [10.5, 10.5, 29.0], "elements": "O O O O O O Si O O O O O Si Si O O Si O O Si O O Si Si O O O Si O Si Si O O O O O Si O O O Si O O Si Si Si O Si Si Si Si Si O O Si Si O O O O O Si O O Si O O O O O O O Hf O Hf Hf O Hf Hf Hf O Hf O O O O O O O Hf Hf O Hf Hf O O O O Hf O O O Hf O O O O Hf O O O O O Hf O O O Hf Hf Hf O Hf O O O Hf Hf O O O O O O O O O O Hf Hf O O O Hf O O Yb Yb O O O Yb O Yb Yb O O Yb O O O Yb O Yb O", "tags": "11011101000011110100001111110101011001101010001011111001111110011000000121112121222212212121211121221121211211122111211112222122112212222121112211111111111111111111", "positions_angstrom": [[6.695, 5.515, 14.971], [1.512, 4.203, 13.338], [5.738, 10.232, 6.238], [2.201, 6.963, 11.727], [3.204, 3.324, 11.579], [1.8, 0.57, 13.417], [6.43, 6.566, 7.467], [10.123, 7.137, 11.508], [1.25, 0.537, 7.352], [0.655, 1.933, 5.231], [3.642, 8.702, 6.677], [6.142, 5.999, 8.988], [2.868, 4.609, 14.254], [5.284, 7.064, 9.927], [10.049, 1.37, 9.056], [0.655, 6.34, 18.08], [0.728, 7.141, 7.868], [2.756, 0.293, 10.847], [9.621, 7.134, 5.321], [8.644, 1.46, 8.206], [10.139, 5.967, 7.625], [3.02, 0.403, 5.559], [3.617, 7.023, 12.473], [6.995, 9.374, 11.227], [5.825, 9.938, 12.162], [6.834, 2.448, 11.691], [1.152, 9.908, 15.78], [1.645, 3.593, 11.767], [0.461, 9.756, 5.126], [1.421, 0.563, 11.852], [0.999, 1.764, 8.388], [4.769, 6.573, 11.381], [2.16, 6.698, 7.215], [1.02, 7.164, 9.434], [2.375, 2.061, 9.164], [4.944, 6.432, 6.752], [1.363, 0.512, 5.735], [7.541, 2.345, 9.07], [7.416, 0.22, 10.445], [7.773, 0.113, 7.98], [3.571, 1.023, 9.566], [8.379, 9.39, 5.809], [8.994, 8.826, 20.277], [7.14, 9.61, 6.866], [4.124, 10.233, 6.616], [3.674, 7.267, 7.388], [5.017, 1.563, 10.163], [10.28, 2.947, 6.216], [0.944, 6.443, 10.876], [4.945, 9.618, 13.507], [9.932, 8.582, 12.288], [6.701, 1.669, 10.29], [0.849, 2.124, 11.602], [0.056, 8.493, 7.272], [9.87, 8.713, 5.82], [1.326, 0.802, 14.968], [6.318, 8.284, 10.235], [6.248, 2.996, 14.152], [2.128, 4.919, 15.674], [0.966, 4.798, 10.863], [10.163, 8.206, 13.811], [9.252, 5.818, 6.269], [8.962, 2.128, 6.754], [3.596, 5.92, 13.656], [6.648, 3.994, 15.397], [9.746, 4.379, 5.625], [3.961, 7.389, 8.983], [6.796, 8.162, 7.53], [7.65, 5.815, 6.674], [4.055, 0.388, 8.11], [0.745, 3.134, 7.532], [0.293, 9.873, 11.664], [5.58, 6.102, 22.222], [9.16, -0.326, 16.574], [7.628, 2.731, 19.618], [3.903, 7.426, 19.6], [5.58, 2.218, 23.696], [7.412, 7.763, 19.556], [3.83, 3.514, 23.326], [9.076, 1.682, 16.493], [2.08, 2.219, 23.698], [7.331, 8.766, 23.323], [0.33, -0.264, 21.937], [7.33, 2.265, 21.741], [10.584, 3.976, 17.272], [5.583, 7.471, 23.694], [5.58, 9.911, 23.748], [2.089, 1.164, 20.053], [3.828, 2.264, 21.741], [9.092, 5.571, 17.951], [3.83, 8.765, 23.323], [9.144, 1.268, 20.183], [7.328, 3.515, 23.326], [0.382, 2.484, 19.626], [2.405, 1.531, 15.924], [5.511, 3.524, 19.523], [3.83, -0.263, 21.934], [5.528, 3.721, 16.57], [9.078, 6.101, 22.224], [0.334, 7.515, 21.737], [9.094, 4.394, 13.453], [9.025, 6.255, 20.01], [0.33, 8.762, 23.325], [2.084, 6.698, 20.13], [3.831, 4.987, 21.936], [7.787, 1.541, 18.02], [5.488, 1.014, 20.091], [2.08, 6.101, 22.221], [7.067, 6.521, 17.94], [10.631, 1.364, 17.964], [5.88, 8.916, 14.558], [9.081, 7.47, 23.694], [9.08, 9.912, 23.753], [5.744, 5.084, 18.254], [8.126, 8.082, 15.425], [9.209, 7.709, 18.031], [0.331, 2.262, 21.744], [1.943, 4.986, 17.732], [10.656, 7.64, 19.66], [3.85, 2.384, 19.711], [3.553, 9.083, 18.432], [5.581, 0.852, 22.223], [3.831, 7.514, 21.739], [2.08, 4.66, 23.749], [5.58, 4.661, 23.75], [7.189, 9.713, 15.912], [2.08, 0.851, 22.225], [9.082, 2.22, 23.698], [5.561, 8.663, 19.892], [5.553, 6.19, 20.045], [9.076, 4.661, 23.752], [7.329, 4.987, 21.936], [9.394, 3.736, 19.709], [7.334, 7.516, 21.738], [2.08, 7.469, 23.692], [7.333, -0.261, 21.935], [2.081, 9.91, 23.751], [5.293, -0.315, 18.571], [0.329, 3.515, 23.327], [3.793, 5.904, 18.055], [3.907, 1.356, 18.032], [7.142, 9.379, 18.12], [9.082, 0.852, 22.226], [0.328, 4.987, 21.938], [0.7, 9.259, 18.696], [9.171, -0.306, 18.732], [2.028, 0.112, 17.813], [4.464, 0.634, 13.884], [7.843, 0.904, 14.916], [2.202, 3.602, 19.153], [10.123, 8.281, 16.088], [8.199, 3.389, 15.688], [4.781, 2.389, 12.64], [10.48, 4.22, 15.083], [3.784, 3.322, 14.307], [7.585, 4.193, 18.209], [8.186, 2.491, 13.445], [9.6, 6.005, 15.82], [8.305, 8.824, 12.008], [10.512, 1.864, 14.904], [8.339, 6.448, 14.141], [3.809, 8.53, 13.011], [4.494, 1.812, 15.877], [5.481, 0.085, 16.575]]}, "run_times": ["melt and quench of 2 cells with the learned potential PET-MAD, 64 runs (164 atoms): 2,050 to 5,884 s each on 4 vCPUs (AMD EPYC, Intel Xeon).", "r²SCAN relaxation in VASP, 128 runs (164 atoms): 921 to 14,231 s each on 16 vCPUs (AMD EPYC, Intel Xeon).", "HSE06 single point in VASP, 4 runs (164 atoms): 1,206 to 1,840 s each on 16 vCPUs (AMD EPYC)."]}